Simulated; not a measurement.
{"formula": "CsAg3S2", "space_group": "C2/m", "property": "Seebeck coefficient against doping and temperature", "of": {"carriers": "holes"}, "method": {"name": "Boltzmann equation at a constant relaxation time, on r²SCAN's bands with spin–orbit coupling", "program": "The DFT code and BoltzTraP2 26.3.1", "known_error": "In our tests on 18 doped crystals with gaps under 1 eV in r²SCAN, it missed 76 measured coefficients by 24 μV/K in the median, and nine in ten by under 100. Our checks add no k-points between the lines that a note describes, so a value can occasionally be off by several times what they show, above all where many bands cross near an edge, as in a supercell."}, "notes": ["Each mass is that of one parabolic band with as many holes and the same conductivity or Seebeck coefficient. Those are of the holes alone, and count the undoped crystal's own among them.", "While one sign of carrier conducts, the coefficient depends on how the relaxation time changes with energy, and not on its length. The second set of values has scattering in proportion to the density of states, which in doped crystals missed measurements by more, nearly always falling short, and sometimes had the wrong sign.", "The highest power factor is sought among the dopings of 10¹⁷ to 10²¹ per cm³ that give the coefficient the carriers' own sign, and leave the Fermi level within 0.5 eV of the gap.", "Doping only moves the Fermi level in the static crystal's bands, which is crude at 10²¹ per cm³. Phonon drag and polarons are left out, and whether the crystal can be so doped or so heated isn't calculated.", "The remaining notes are on the crystal's structure and ground state.", "A real form can lie above another if it is made at high pressure or temperature. DFT can also misrank two forms, as r²SCAN puts rutile above anatase, and hcp Co above bcc.", "r²SCAN puts Cu's and Ag's filled d levels too high, so such a compound's gap is typically 0.6 to 1.1 eV too narrow, and can close."], "caution": "Some of these results are doubtful; see the notes after them.", "structure": {"cell": {"a": 16.147, "b": 4.325, "c": 9.118, "beta": 112.88}, "sites": [["Cs", "4i", 0.1343, 0, 0.0414], ["Ag", "4i", 0.0601, 0, 0.4056], ["Ag", "4i", 0.3104, 0, 0.5824], ["Ag", "4i", 0.4053, 0, 0.3561], ["S", "4i", 0.1918, 0, 0.689], ["S", "4i", 0.4769, 0, 0.7631]], "relaxed_in": "r²SCAN", "starting_structure": "a measured one from the Crystallography Open Database"}, "values": {"net_doping_per_cm3": [1e+18, 1e+19, 1e+20, 1e+21], "seebeck_coefficient_microvolt_per_K": {"300 K": [599, 401, 206, 54], "600 K": [660, 474, 278, 98], "900 K": [-2, 480, 320, 134]}, "seebeck_coefficient_with_scattering_by_density_of_states_microvolt_per_K": {"300 K": [570, 372, 179, 46], "600 K": [421, 446, 253, 80], "900 K": [-420, 69, 286, 104]}, "seebeck_coefficient_by_axis_microvolt_per_K": {"best conducting": {"300 K": [599, 401, 206, 46], "600 K": [662, 468, 271, 89], "900 K": [260, 494, 312, 125]}, "second": {"300 K": [573, 375, 183, 115], "600 K": [684, 532, 344, 152], "900 K": [-262, 480, 382, 174]}, "third": {"300 K": [741, 542, 340, -7], "600 K": [573, 480, 269, 74], "900 K": [-438, 204, 293, 138]}}, "conductivity_over_relaxation_time_1e18_per_ohm_m_s": {"300 K": [0.03, 0.3, 2.8, 21], "600 K": [0.024, 0.24, 2.4, 19], "900 K": [0.075, 0.22, 2.1, 18]}, "conductivity_over_relaxation_time_by_axis_1e18_per_ohm_m_s": {"best conducting": {"300 K": [0.08, 0.8, 7.7, 53], "600 K": [0.064, 0.64, 6.2, 48], "900 K": [0.13, 0.55, 5.2, 43]}, "second": {"300 K": [0.0074, 0.073, 0.66, 7.9], "600 K": [0.0064, 0.062, 0.63, 8.8], "900 K": [0.053, 0.081, 0.75, 8.9]}, "third": {"300 K": [0.0015, 0.015, 0.17, 1.2], "600 K": [0.0027, 0.025, 0.24, 1.3], "900 K": [0.045, 0.027, 0.2, 1.3]}}, "undoped_seebeck_coefficient_microvolt_per_K": {"600 K": -323, "900 K": -219}, "undoped_seebeck_coefficient_with_scattering_by_density_of_states_microvolt_per_K": {"600 K": -607, "900 K": -404}, "undoped_seebeck_coefficient_by_axis_microvolt_per_K": {"best conducting": {"600 K": -3, "900 K": 11}, "second": {"600 K": -598, "900 K": -393}, "third": {"600 K": -611, "900 K": -434}}, "undoped_conductivity_over_relaxation_time_1e18_per_ohm_m_s": {"600 K": 0.005, "900 K": 0.09}, "undoped_conductivity_over_relaxation_time_by_axis_1e18_per_ohm_m_s": {"best conducting": {"600 K": 0.007, "900 K": 0.12}, "second": {"600 K": 0.0042, "900 K": 0.077}, "third": {"600 K": 0.0038, "900 K": 0.069}}, "undoped_carriers_of_each_sign_per_cm3": {"600 K": 4.6e+16, "900 K": 9.5e+17}, "fermi_level_below_the_valence_band_top_eV": {"300 K": [-0.12, -0.06, 0.0, 0.13], "600 K": [-0.3, -0.18, -0.05, 0.12], "900 K": [-0.45, -0.31, -0.13, 0.1]}, "conductivity_mass_in_electron_masses": {"300 K": [0.95, 0.95, 0.99, 1.4], "600 K": [1.2, 1.2, 1.2, 1.5], "900 K": [1.3, 1.3, 1.4, 1.6]}, "seebeck_mass_in_electron_masses": {"300 K": [2.3, 2.3, 2.2, 1.8], "600 K": [2.0, 2.0, 2.0, 1.8], "900 K": [null, 1.9, 1.9, 1.7]}, "highest_power_factor_over_relaxation_time_1e10_W_per_m_K2_s": {"300 K": 13, "600 K": 24, "900 K": 34}, "doping_at_that_power_factor_per_cm3": {"300 K": 2e+20, "600 K": 4e+20, "900 K": 6e+20}, "seebeck_coefficient_at_that_power_factor_microvolt_per_K": {"300 K": 169, "600 K": 171, "900 K": 171}, "gap_of_these_bands_eV": 0.74}, "ground_state": {"method": "r²SCAN", "program": "dft", "energy_above_hull_meV_per_atom": 21, "magnetic_order": "none"}, "notes_on_the_results": {"notes": ["The undoped crystal's own electrons and holes change the coefficient by 10 μV/K or more up to 10¹⁸ per cm³ at 600 K and up to 10¹⁹ at 900 K, and the second set's often at heavier doping and lower temperature too. Those values, of which some even have their sign reversed, hang on the gap, and on giving electrons and holes the same relaxation time. r²SCAN usually makes a gap too narrow. HSE06 gives these bands a gap of 1.31 eV.", "The bands have a gap of 0.74 eV, against a gap of 0.75 eV without spin–orbit coupling.", "Within 0.3 eV of their top, the valence bands have maxima at the zone-boundary point k = (1, 0, −0.5) (one valley) and at Γ (one valley, 0.08 eV lower). Here k is in the reciprocal axes of the conventional cell. Valleys with a barrier of under 15 meV between them count as one. Where two bands cross, the interpolation can make the crossing look like a valley.", "The sums count the calculated bands' states within 1.2 eV of the band edges, with BoltzTraP2's limit on the Fermi function's argument (fd._FD_XMAX) set to 60. For the second set, our script finds the mean squared velocity at each energy in bins of 0.005 meV, on up to eight randomly shifted k-meshes.", "BoltzTraP2 interpolated the bands from 2,560 k-points that symmetry leaves distinct, and misses further points near the edges by about 1 meV. The crystal's lattice planes lie up to 8.4 Å apart, so each k-point near a band edge was put on a line of 16 across the zone, at right angles to those planes. As a check, the sums were repeated with lines of half as many, and with a Fourier series that is smoother from one line to the next, each time with other random shifts. That changes the given tables of Seebeck coefficients and conductivities by 3% or less, with a coefficient's size taken as at least 86 μV/K and at most 500. A Seebeck mass is also null where the coefficient is under 10 μV/K in size.", "The undoped values hang on the gap, and the coefficient above all on the assumption that electrons and holes have the same relaxation time. At 600 K they hold only for a perfect crystal, since a real one's defects can outnumber so few carriers. At 300 K so few carriers cross the gap that they aren't given.", "The values without an axis are for grains of all orientations side by side. In so low a symmetry the axes are the conductivity's principal ones, which are found anew at each doping and temperature. It can conduct under 5% as well along the third as it does at best, so the coefficient there is of little use, and a few carriers of the other sign can set it.", "The remaining notes are on the crystal's structure and ground state.", "The crystal lies 21 meV per atom above another structure of this formula, one built by analogy with a form of CsAu₃S₂, in space group P-3m1."]}, "run_times": {"this_property": ["r²SCAN+SOC single point with band energies, 3 runs (12 atoms, 80 k-points): from 31 s (bands at 43 k-points) to 94 s (bands at 238 k-points) on 16 vCPUs (AMD EPYC), summing to 2.8 min.", "r²SCAN+SOC single point with band energies, 9 runs (12 atoms, 80 k-points, bands at 243 k-points): 89 s to 3.9 min each on 16 vCPUs (Intel Xeon), summing to 26 min.", "BoltzTraP2, band interpolation and Boltzmann transport, 3 runs (12 atoms, 9 bands): from 18 s (1,288 irreducible k-points) to 57 s (2,560 irreducible k-points) on 4 vCPUs (Intel Xeon), summing to 1.9 min.", "BoltzTraP2, band interpolation and search for valleys (12 atoms, 9 bands, 379 irreducible k-points): 4 s on 4 vCPUs (AMD EPYC).", "Together these used 7.8 vCPU-hours."]}}